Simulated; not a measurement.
{"formula": "C6H4N2O7U", "space_group": "P2_12_12_1", "property": "orbital make-up of the electronic states", "method": {"name": "r²SCAN+rVV10, with Löwdin's projections of the states", "program": "our DFT code", "known_error": "In our tests on 61 crystals, our DFT code and VASP agreed within 0.05 eV on a centre and 1 point on a share nine times in ten, but another choice of orbitals often changes a share by 10 to 60% of itself, and typically moves a centre by 0.1 eV, or by 0.3 for an early metal's d and 0.7 for a metal's p."}, "notes": ["Our DFT code projects the states on free atoms' orbitals, made orthogonal by Löwdin's method, and our own script averages over energy, so counts and shares are approximate.", "A shell's centre is the mean energy of the middle 80% of its filled states, over all its element's atoms, and its marks are the means around their 10% and 90% points. Its count includes its share of the bonds, so a formally empty shell has one too.", "Energies are from the valence-band top, and states are counted down to −12 eV. A shell may have gaps between its marks, so its centre is a mean and needn't be a level. Weight in a distant band can pull a mark far out, and the centre too.", "In reality the 5f states of U are much changed by spin–orbit coupling and by correlation, which are left out, so their figures are only a rough guide.", "The shares of the highest filled and the lowest empty state are means over any states that are degenerate with them. Those within 0.3 eV can differ, since a flatter band nearby can outweigh that state.", "The rest of the states lies in shells that aren't named, such as most elements' outer s, or in no orbital, as between the atoms. Most metals' empty p shells aren't projected on, so their neighbours' counts and shares take in part of that weight.", "The d shell of U is wide enough to take in part of the neighbours' states, so its weight in the filled states can be too high.", "The remaining notes are on the crystal's structure and ground state.", "Where empty 5f levels set the gap, that in r²SCAN+rVV10 can be far narrower than a hybrid functional's, and we haven't tested it against measurement.", "With spin–orbit coupling a gap in r²SCAN+rVV10 is usually too narrow, so it needn't be nearer the real one than the gap without."], "caution": "Some of these results are doubtful; see the notes after them.", "values": {"filled_shells": {"U 6d": {"electrons_per_atom": 1.7, "centre_eV": -3.42, "lower_mark_eV": -6.7, "upper_mark_eV": -1.7}, "U 5f": {"electrons_per_atom": 2.6, "centre_eV": -1.61, "lower_mark_eV": -4.0, "upper_mark_eV": -0.5}, "C 2p": {"electrons_per_atom": 2.4, "centre_eV": -5.43, "lower_mark_eV": -10.5, "upper_mark_eV": -0.8}, "O 2p": {"electrons_per_atom": 4.6, "centre_eV": -2.76, "lower_mark_eV": -6.7, "upper_mark_eV": -0.6}, "N 2p": {"electrons_per_atom": 3.5, "centre_eV": -3.99, "lower_mark_eV": -9.7, "upper_mark_eV": -0.7}, "H 1s": {"electrons_per_atom": 0.5, "centre_eV": -5.96, "lower_mark_eV": -9.4, "upper_mark_eV": -2.9}}, "shares_within_0.3_eV_of_the_valence_band_top_percent": {"O 2p": 43, "N 2p": 27, "C 2p": 17, "H 1s": 3, "U 5f": 1, "U 6d": 1, "the rest": 8}, "shares_within_0.3_eV_of_the_conduction_band_bottom_percent": {"U 5f": 94, "O 2p": 3, "C 2p": 2, "N 2p": 1, "the rest": 1}, "shares_of_the_highest_filled_state_percent": {"O 2p": 41, "N 2p": 29, "C 2p": 18, "H 1s": 2, "U 6d": 1, "U 5f": 1, "the rest": 9}, "shares_of_the_lowest_empty_state_percent": {"U 5f": 94, "C 2p": 2, "N 2p": 2, "O 2p": 1}}, "structure": {"cell": {"a": 8.826, "b": 9.85, "c": 10.294}, "sites": [["U", "4a", 0.0931, 0.0835, 0.46], ["C", "4a", 0.01, 0.3719, 0.3063], ["C", "4a", 0.0535, 0.4279, 0.4354], ["C", "4a", 0.059, 0.5648, 0.4676], ["C", "4a", 0.1256, 0.3713, 0.6414], ["C", "4a", 0.1296, 0.5085, 0.6742], ["C", "4a", 0.1621, 0.2556, 0.7308], ["O", "4a", 0.0059, 0.2445, 0.2981], ["O", "4a", 0.0177, 0.9521, 0.285], ["O", "4a", 0.0939, 0.566, 0.9783], ["O", "4a", 0.1668, 0.1403, 0.6739], ["O", "4a", 0.1871, 0.8664, 0.5274], ["O", "4a", 0.183, 0.2785, 0.8475], ["O", "4a", 0.2222, 0.8921, 0.8965], ["N", "4a", 0.089, 0.3333, 0.5221], ["N", "4a", 0.0984, 0.6044, 0.587], ["H", "4a", 0.0324, 0.6421, 0.3961], ["H", "4a", 0.1387, 0.7901, 0.5737], ["H", "4a", 0.1582, 0.5396, 0.7722], ["H", "4a", 0.2537, 0.1792, 0.9565]], "relaxed_in": "r²SCAN+rVV10", "starting_structure": "a measured one from the Crystallography Open Database"}, "ground_state": {"method": "r²SCAN+rVV10", "program": "our DFT code", "energy_above_hull_meV_per_atom": 167, "magnetic_order": "none"}, "notes_on_the_results": {"notes": ["What a shell has below the lowest energy that is counted, as in the 2s bands of N, O and F, is left out, so its count can be short. That limit may run through a band here, so the marks and centres of C 2p may depend on it.", "The remaining notes are on the crystal's structure and ground state.", "An estimate puts this formula's other structure higher. It rests on a stored DFT result in our DFT code's r²SCAN, shifted by a fit to the scale of our DFT code's r²SCAN+rVV10. Only the shift depends on a structure that a learned potential relaxed.", "The ground state's band edges weren't searched for again with spin–orbit coupling, so its gap with that may be too wide."]}, "run_times": {"this_property": ["Our DFT code, r²SCAN+rVV10 single point with density of states (80 atoms, 3×3×3 k-mesh, 252-point k-mesh for the density of states): 16 min on 16 vCPUs (Intel Xeon)."]}}